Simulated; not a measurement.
{"formula": "La2(CN2)NCl", "space_group": "Cmmm", "property": "lattice thermal conductivity", "of": {"temperature_K": 300}, "method": {"name": "the phonons' Boltzmann equation with three-phonon, four-phonon and isotope scattering, and wave-like tunnelling between branches, on forces from r²SCAN", "program": "The DFT code, phono3py 4.13 and FourPhonon 1.3, with our own scripts for the force constants", "known_error": "In our test of r²SCAN near 300 K on 44 crystals that are bonded in three dimensions, it lay typically 13% above single crystals' measured values and 50% above polycrystals', and one in ten was off by a factor of 2."}, "notes": ["The conductivity is a mean over directions, for the perfect lattice as it is at 0 K, whether or not that survives to this temperature.", "The force constants were fitted to the forces in 100 randomly displaced supercells, with Born charges found by perturbation theory with r²SCAN.", "The strongest bonds set the cubic forces' share, which says little of a loosely held atom.", "The carriers' medians are weighted by the heat that each mode carries, and that of the free path needn't be the product of the other two. These medians follow whichever modes still carry the heat, so more scattering can raise them.", "The carriers' speed along a direction is only its part that way, and the figures that name no direction are of the mean.", "Branches are counted from the lowest at each wavevector.", "The phonons' mesh has 650 wavevectors, and a listed mode's share of the heat is that of all its equivalent wavevectors together. The modes nearest Γ also stand for the longer waves that the mesh misses, so their shares, and those of the lowest frequencies, depend on the mesh. The four-phonon rates are sampled at random, so the lifetime and share of a mode that is scattered mostly that way can be far off.", "Tunnelling between branches is in the conductivity, and is left out of the shares of the heat and of the medians.", "An element's sites are numbered in the order in which the structure lists them.", "Wavevectors q are in the reciprocal axes of the conventional cell.", "The remaining notes are on the crystal's structure and ground state.", "The gap in r²SCAN is typically 20 to 30% too narrow, by our tests."], "structure": {"cell": {"a": 9.632, "b": 13.447, "c": 3.945}, "sites": [["La", "4g", 0.2116, 0, 0], ["La", "4j", 0, 0.3619, 0.5], ["C", "4e", 0.25, 0.25, 0], ["N", "4h", 0.3441, 0, 0.5], ["N", "8p", 0.1729, 0.3225, 0], ["Cl", "4j", 0, 0.1227, 0.5]], "relaxed_in": "r²SCAN", "starting_structure": "a measured one from the Crystallography Open Database"}, "values": {"conductivity_W_per_m_K": 3.7, "conductivity_by_axis_W_per_m_K": {"a": 2.4, "b": 2.6, "c": 6.0}, "isotopically_pure_conductivity_W_per_m_K": 3.7, "conductivity_in_100_nm_grains_W_per_m_K": 2.8, "conductivity_by_axis_within_one_100_nm_grain_W_per_m_K": {"a": 1.7, "b": 1.8, "c": 5.0}, "frequency_below_which_heat_is_carried_in_100_nm_grains_cm-1": {"50%": 77, "90%": 247}, "percent_of_heat_by_the_lowest_three_branches_in_100_nm_grains": 54, "lattice_thermal_diffusivity_mm2_per_s": 2.1, "isochoric_heat_capacity_MJ_per_m3_K": 1.76, "heat_carriers": {"median_free_path_nm": 15, "median_speed_km_per_s": 2.4, "median_lifetime_ps": 6.9, "percent_of_heat_capacity_that_carries_half_the_heat": 2.5}, "heat_carriers_along_the_best_direction": {"median_speed_km_per_s": 1.8, "median_lifetime_ps": 5.6, "percent_of_heat_capacity_that_carries_half_the_heat": 3.2}, "heat_carriers_along_the_worst_direction": {"median_speed_km_per_s": 1.8, "median_lifetime_ps": 13, "percent_of_heat_capacity_that_carries_half_the_heat": 0.34}, "frequency_below_which_heat_is_carried_cm-1": {"50%": 62, "90%": 215}, "percent_of_heat_by_frequency_cm-1": {"0 to 50": 41, "50 to 100": 33, "100 to 150": 11, "150 to 200": 4, "200 to 250": 3, "250 to 300": 2, "300 to 350": 0, "350 to 400": 1, "over 400": 4}, "percent_of_heat_by_branch": {"1": 14, "2": 29, "3": 21, "4": 4, "5": 2, "6": 3, "7 to 42": 26}, "modes_that_carry_the_most_heat": [{"branch": 2, "at": "q = (1/5, 0, 1/13)", "equivalent_wavevectors": 4, "frequency_cm-1": 26, "speed_km_per_s": 2.6, "lifetime_ps": 120, "percent_of_heat": 4.2}, {"branch": 3, "at": "q = (0, 1/5, 0)", "equivalent_wavevectors": 2, "frequency_cm-1": 28, "speed_km_per_s": 5.5, "lifetime_ps": 59, "percent_of_heat": 3.6}, {"branch": 3, "at": "q = (1/5, 0, 0)", "equivalent_wavevectors": 2, "frequency_cm-1": 33, "speed_km_per_s": 4.6, "lifetime_ps": 37, "percent_of_heat": 2.5}, {"branch": 3, "at": "q = (0, 0, 1/13)", "equivalent_wavevectors": 2, "frequency_cm-1": 33, "speed_km_per_s": 5.0, "lifetime_ps": 30, "percent_of_heat": 2.3}, {"branch": 3, "at": "q = (1/5, 1/5, 0)", "equivalent_wavevectors": 4, "frequency_cm-1": 42, "speed_km_per_s": 4.8, "lifetime_ps": 17, "percent_of_heat": 2.0}, {"branch": 2, "at": "q = (0, 1/5, 1/13)", "equivalent_wavevectors": 4, "frequency_cm-1": 23, "speed_km_per_s": 3.0, "lifetime_ps": 42, "percent_of_heat": 1.9}, {"branch": 2, "at": "q = (1/5, 1/5, 1/13)", "equivalent_wavevectors": 8, "frequency_cm-1": 29, "speed_km_per_s": 2.8, "lifetime_ps": 26, "percent_of_heat": 1.9}, {"branch": 2, "at": "q = (1/5, 1/5, 0)", "equivalent_wavevectors": 4, "frequency_cm-1": 24, "speed_km_per_s": 2.7, "lifetime_ps": 49, "percent_of_heat": 1.8}], "heat_capacity_weighted_anharmonic_linewidth_percent_of_frequency": 2.1, "cubic_forces_at_classical_thermal_displacements_percent_of_harmonic": 15, "four_phonon_percent_of_heat_carrying_phonons_scattering": 15, "tunnelling_percent_of_conductivity": 5}, "ground_state": {"method": "r²SCAN", "program": "dft", "energy_above_hull_meV_per_atom": 0, "magnetic_order": "none"}, "notes_on_the_results": {"notes": ["The conductivity would be 29% higher without four-phonon scattering, and 6% lower in the relaxation-time approximation.", "Our own correction for the longest sound waves, which phono3py's mesh samples poorly, gives 9% of the conductivity.", "The grains' walls are taken to scatter every phonon. The conductivity in grains includes 0.19 W/(m K) of tunnelling, which was calculated again with the walls' scattering added to the modes' widths. The values by axis within one grain include tunnelling.", "Tunnelling isn't calculated again for the mean values without four-phonon scattering and with one isotope of each element, but is held at 0.19 W/(m K).", "By the fitted force constants, the lowest optical mode at Γ is 67 cm⁻¹, with 89% of its kinetic energy on La (61% on La1 and 28% on La2); and the lowest mode of the waves that double the cell, at q = (1/2, 1/2, 0), is 27 cm⁻¹, moving the atoms mostly along c, with 85% of its kinetic energy on La (49% on La1 and 36% on La2) and 10% on N. Under 40 cm⁻¹ the fit can be off by tens of cm⁻¹, and can hide a weak instability. A mode can be low because its atoms are heavy, so these shares needn't show which atom is held most loosely.", "A separate calculation of its harmonic spectrum, by frozen waves, found no imaginary mode at its own wavevectors."]}, "run_times": {"this_property": ["Drawing of randomly displaced supercells: 2 s on 4 vCPUs (Intel Xeon).", "r²SCAN single point, 64 runs: from 8 s (70 atoms, 4 k-points) to 22 s (70 atoms, 10 k-points) on 16 vCPUs (AMD EPYC), summing to 15 min.", "r²SCAN single point, 40 runs: from 22 s (56 atoms, 4 k-points) to 33 s (42 atoms, 2×2×2 k-mesh) on 4 vCPUs (AMD EPYC), summing to 19 min.", "r²SCAN DFPT permittivity and Born charges with their ground state (14 atoms, 72 k-points, further k-points of its own for the field's response): 18 s on 16 vCPUs (AMD EPYC).", "phono3py and FourPhonon, phonon Boltzmann transport with three-phonon scattering and randomly sampled four-phonon processes, after a fit of force constants to given forces (14 atoms, 650 three-phonon q-points): 4.6 min on 16 vCPUs (AMD EPYC).", "Together these used 6.6 vCPU-hours."]}}